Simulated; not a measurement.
{"formula": "Ca2MnH6", "space_group": "Fm-3m", "property": "orbital make-up of the electronic states", "method": {"name": "r²SCAN, with Löwdin's projections of the states", "program": "our DFT code", "known_error": "In our tests on 61 crystals, our DFT code and VASP agreed within 0.05 eV on a centre and 1 point on a share nine times in ten, but another choice of orbitals often changes a share by 10 to 60% of itself, and typically moves a centre by 0.1 eV, or by 0.3 for an early metal's d and 0.7 for a metal's p."}, "notes": ["Our DFT code projects the states on free atoms' orbitals, made orthogonal by Löwdin's method, and our own script averages over energy, so counts and shares are approximate.", "A shell's centre is the mean energy of the middle 80% of its filled states, over all its element's atoms, and its marks are the means around their 10% and 90% points. Its count includes its share of the bonds, so a formally empty shell has one too.", "Energies are from the valence-band top, and states are counted down to −12 eV. A shell may have gaps between its marks, so its centre is a mean and needn't be a level. Weight in a distant band can pull a mark far out, and the centre too.", "The shares of the highest filled and the lowest empty state are means over any states that are degenerate with them. Those within 0.3 eV can differ, since a flatter band nearby can outweigh that state.", "The rest of the states lies in shells that aren't named, such as most elements' outer s, or in no orbital, as between the atoms. Most metals' empty p shells aren't projected on, so their neighbours' counts and shares take in part of that weight.", "The empty d shell of Ca is projected on for the shares, and not for the counts.", "The d shell of Ca is wide enough to take in part of the neighbours' states, so its weight in the filled states can be too high.", "The remaining notes are on the crystal's structure and ground state.", "r²SCAN can choose the wrong magnetic order, or give one to a crystal that really has none."], "caution": "The crystal's structure or ground state is in some doubt; see the notes after the results.", "values": {"filled_shells": {"Mn 3d": {"electrons_per_atom": 6.2, "centre_eV": -1.37, "lower_mark_eV": -4.1, "upper_mark_eV": -0.1}, "H 1s": {"electrons_per_atom": 1.4, "centre_eV": -4.04, "lower_mark_eV": -6.2, "upper_mark_eV": -3.0}}, "shares_within_0.3_eV_of_the_valence_band_top_percent": {"Mn 3d": 87, "Ca 3d": 8, "H 1s": 1, "the rest": 4}, "shares_within_0.3_eV_of_the_conduction_band_bottom_percent": {"Mn 3d": 72, "Ca 3d": 16, "H 1s": 1, "the rest": 11}, "shares_of_the_highest_filled_state_percent": {"Mn 3d": 90, "Ca 3d": 6, "the rest": 4}, "shares_of_the_lowest_empty_state_percent": {"Mn 3d": 67, "Ca 3d": 19, "the rest": 13}}, "structure": {"cell": {"a": 7.077}, "sites": [["Ca", "8c", 0.25, 0.25, 0.25], ["Mn", "4a", 0, 0, 0], ["H", "24e", 0.2331, 0, 0]], "relaxed_in": "r²SCAN", "starting_structure": "a calculated one, made by putting other elements into a structure from the Materials Project or the Crystallography Open Database and relaxing it with the learned potential PET-OMat"}, "ground_state": {"method": "r²SCAN", "program": "our DFT code", "energy_above_hull_meV_per_atom": 0, "magnetic_order": "antiferromagnetic"}, "notes_on_the_results": {"notes": ["The remaining notes are on the crystal's structure and ground state.", "In its magnetic order, a distortion strains the crystal by up to 2.1% and shifts atoms by up to 0.04 Å, which is averaged out in the structure that is given.", "Without a U, the gap in r²SCAN of a compound with moments on an open d shell can be several times too narrow."]}, "run_times": {"this_property": ["Our DFT code, r²SCAN single point with density of states, 2 runs (18 atoms, 144 k-points, 968-point k-mesh for the density of states, spin-polarised): 17 to 23 s each on 16 vCPUs (Intel Xeon).", "Of these, the runs added for the analysis of the shells (methods run: r²SCAN) used 6.1 vCPU-minutes.", "Of these, the runs added for the analysis of the band edges (methods run: r²SCAN) used 4.5 vCPU-minutes.", "A calculation may also rest on runs that weren't added for it."]}}